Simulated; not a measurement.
{"formula": "SrCa8Ir2", "space_group": "C2/m", "property": "Mössbauer parameters", "of": {"nucleus": "193Ir"}, "method": {"name": "r²SCAN", "program": "dft", "known_error": "These runs use's own PAW data, which differ from the ground state's."}, "notes": ["Spin–orbit coupling is left out, which can move the gradients at and beside Ir. In our tests it moved some heavy elements' by next to nothing, and Bi's in Bi₂Se₃ by over half."], "structure": {"cell": {"a": 21.853, "b": 4.174, "c": 9.262, "beta": 115.24}, "sites": [["Sr", "2a", 0, 0, 0], ["Ca", "4i", 0.1184, 0, 0.4941], ["Ca", "4i", 0.1862, 0, 0.9363], ["Ca", "4i", 0.2894, 0, 0.7092], ["Ca", "4i", 0.4464, 0, 0.2897], ["Ir", "4i", 0.3061, 0, 0.2759]], "relaxed_in": "r²SCAN", "starting_structure": "a calculated one from the Alexandria database"}, "values": {"sites": {"Ir": {"isomer_shift_mm_per_s": 2.2, "quadrupole_splitting_mm_per_s": 0.75, "Vzz_1e21_V_per_m2": 4.77, "asymmetry": 0.36, "Vzz_axis": "along b"}}}, "ground_state": {"method": "r²SCAN", "program": "dft", "energy_above_hull_meV_per_atom": 53, "magnetic_order": null}, "notes_on_the_results": {"notes": ["The parameters are for atoms at rest. Velocities are for the γ ray of 73 keV. The splitting has the sign of eQVzz, for the ground level's tabulated quadrupole moment Q of +751 mb (Stone, IAEA, INDC(NDS)-0833, 2021).", "By Löwdin's projections in the DFT code, Ir's d orbitals hold 8.41 electrons, and dxy + dx²−y² − (dxz + dyz)/2 − dz² is −0.02, with z along the axis of Vzz. These counts move charge from anions to cations, so they compare only between sites with like neighbours, and to about 0.03 electron. A positive imbalance makes Vzz more positive, but uneven p orbitals, which aren't counted, often outweigh it.", "The isomer shift is against Ir metal, from the density at the nucleus by a straight line that is fitted to the measured shifts of 7 sites. So few sites make the known error itself unsure, and five of them are complex ions, which we calculated in salts of our own choice."]}, "run_times": {"this_property": ["r²SCAN single point with electric field gradients (11 atoms, 525 k-points): 3.8 min on 4 vCPUs (Intel Xeon).", "r²SCAN single point with electric field gradients on a coarser k-mesh as a check (11 atoms, 240 k-points): 1.9 min on 4 vCPUs (Intel Xeon).", "r²SCAN single point (11 atoms, 240 k-points): 16 s on 16 vCPUs (AMD EPYC).", "Together these used 27 vCPU-minutes."]}}